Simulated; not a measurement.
{"material": "amorphous Hf₂Si₂O₅N₂", "defect": "Ge in place of Si", "method": "These results are calculated by density functional theory, in the hybrid HSE06 unless a key names another functional. The film is modelled by 6 periodic cells, with no surface, which were chosen from 12 for a low energy, a wide gap and few dangling bonds. First the learned potential PET-MAD-S 1.6 quenched them from the melt at about 70 K/ps, with springs to keep hot anions from pairing. r²SCAN then aged each by keeping whichever of over 100 local disturbances lowered it, and r²SCAN+rVV10 relaxed it to zero stress. Plain r²SCAN then relaxed its atoms once more. Each site is a random Si atom of a cell. The film only relaxes about the defect, and isn't melted or annealed with it, so an impurity that was there during growth may be bonded otherwise. Our plane-wave PAW DFT code relaxed each charge at fixed volume and spin, first in r²SCAN (500 eV) from distorted starts and from the neighbouring charges' structures, and then in HSE06 (450 eV) from the best of those, at Γ. Spin–orbit coupling and zero-point motion are left out. Charged cells have Kumagai and Oba's correction, and vertical levels that of Gake et al., both in our own code, with the film's dielectric constants from perturbation theory in r²SCAN, at Γ in one to three of its cells.", "known_error": "In our tests, mostly on vacancies, H and main-group guests in oxides and nitrides, a site's thermodynamic level in HSE06 moved by 0.05 eV in VASP at the same structures (root mean square), by 0.2 in a cell four times as large, and by 0.2 with 60% more starts, which moved a mean of six sites by 0.1. Most hardly moved, and a few by 1 eV or more. Those starts moved HSE06's vertical levels by 0.4 eV, and formation energies in both HSE06 and r²SCAN by 0.2, apart from two sites in Si₃N₄. Where we compared them, HSE06's gaps of such cells lay from about 1.5 eV under measured ones (SiO₂ and AlN) to about 1 over (Nb₂O₅), so whether a level near an edge is in a real film's gap isn't settled.", "check_against_measurements": "We found no measured level of an identified defect in an amorphous nitride. In HSE06, eleven vertical levels in amorphous oxides were 0.9 eV from measured absorption, photoemission and detrapping energies (root mean square), which misses our bar of 0.6, though an absorption also has the attraction that these leave out. The error in a change was 1.2 eV, against 2.1 for predicting none. HSE06's thermodynamic levels in two silicate glasses failed against redox potentials in melts: under 80% of pairs were in order, and changes were worse than predicting none. A melt compensates each charge and these cells don't, and the errors follow the defect's charge, by about 1 eV for each unit.", "warnings": [], "definitions": "A level is the Fermi level at which two relaxed charges are equal in energy, whatever barrier lies between them. A vertical level keeps the atoms of its first charge, and has no attraction between electron and hole. Each method's edges are its own highest filled and lowest empty levels of the same cell with nothing added. They can be tail states, and they and the film's own traps can lie on the miscoordinated atoms that a fast quench leaves. U is the level at which a charge gains an electron less that at which it loses one. It is given only at sites where every carrier is on or beside the defect, and the spin on the Ge changes in both steps with no bond between anions made or broken, so its mean needn't be the difference of the mean levels. A carrier counts as spread if under about half of it lies in a sphere of 15 atoms' volume. So small a cell can't hold a shallow, hydrogen-like state. A state with no unpaired electron is spin-restricted. Each method has its own state of each charge, which is the lowest that it found, except that one with a spread carrier has to be 0.7 eV lower to count, and one with a carrier trapped elsewhere 0.5 eV. Charges that weren't tried can be lower, as the film itself can trap further carriers. A bond is any contact within 0.45 Å of the covalent radii's sum that no third atom bridges at over 80°. Formation energies have the Fermi level at the method's own valence edge, and exchange atoms with Ge and Si. They leave out what the glass itself gained, where undoing the defect shows a gain. If the Ge held all the change, its formal valence would be the charge plus 4. An atom's spin or share is that in its Voronoi cell.", "charges_tried": ["+1", "0", "−1", "−2"], "site": "5 of 6", "place_angstrom": [5.55, 5.13, 0.95], "bonds_of_the_Si_that_was_there_in_r2scan": "O at 1.60, O at 1.61, O at 1.62, O at 1.63 Å", "the_host_cells_atoms_by_number_of_bonds_in_r2scan": {"Hf": {"4": 2, "5": 2, "6": 10, "7": 6}, "N": {"3": 11, "4": 8, "5": 1}, "O": {"2": 23, "3": 24, "4": 3}, "Si": {"4": 20}}, "structure_before_relaxing_made_from_the_r2scan_host": {"lattice_angstrom": [[10.618, -0.481, -0.106], [-0.513, 11.614, -0.284], [-0.089, -0.256, 11.61]], "positions_angstrom": {"Hf1": [6.09, 10.87, 4.7], "Hf2": [5.88, 0.7, 11.68], "Hf3": [9.76, 3.67, 6.21], "Hf4": [1.76, 4.45, 9.17], "Hf5": [2.47, 8.96, 8.69], "Hf6": [9.91, 1.91, 2.24], "Hf7": [1.46, 0.13, 4.27], "Hf8": [2.86, 9.08, 4.97], "Hf9": [1.27, 7.53, 0.09], "Hf10": [4.61, 1.4, 3.72], "Hf11": [6.99, 8.47, 8.68], "Hf12": [1.08, 6.0, 3.4], "Hf13": [9.9, 6.25, 8.95], "Hf14": [1.81, 0.58, 9.73], "Hf15": [5.32, -0.4, 8.41], "Hf16": [8.43, -0.03, 9.3], "Hf17": [5.89, 6.72, 4.88], "Hf18": [1.42, 6.44, 6.51], "Hf19": [10.07, 9.62, 10.82], "Hf20": [10.38, 9.17, 7.0], "N21": [6.14, 7.63, 6.65], "N22": [10.36, 0.13, 10.39], "N23": [6.43, 0.44, 9.86], "N24": [4.68, 5.22, 5.79], "N25": [2.71, 1.22, 2.49], "N26": [1.7, 9.86, 3.48], "N27": [3.56, 3.17, 3.98], "N28": [1.33, 4.07, 2.5], "N29": [8.08, 9.82, 10.1], "N30": [0.23, 5.09, 7.69], "N31": [3.77, 3.9, 9.77], "N32": [4.62, 10.05, 6.0], "N33": [8.84, 2.13, 9.4], "N34": [4.44, 7.88, 3.98], "N35": [3.41, 7.6, 6.94], "N36": [6.13, 10.68, 0.53], "N37": [3.26, 1.52, 11.28], "N38": [-0.24, 3.24, 0.46], "N39": [10.15, 5.33, 4.83], "N40": [0.63, 1.97, 3.83], "O41": [10.26, 7.29, 3.1], "O42": [2.8, 5.41, 7.72], "O43": [8.35, 2.83, 2.98], "O44": [2.47, 7.1, 2.05], "O45": [5.02, 6.34, 1.87], "O46": [7.47, 2.22, 0.49], "O47": [5.77, 5.27, 11.04], "O48": [8.82, 7.84, 8.15], "O49": [6.4, 3.51, 9.19], "O50": [4.63, 1.17, 7.47], "O51": [4.69, 9.06, 8.51], "O52": [9.15, 0.14, 1.98], "O53": [9.87, 9.94, 2.9], "O54": [4.3, 8.8, 1.39], "O55": [5.83, 2.0, 2.27], "O56": [2.04, 4.97, 5.07], "O57": [7.78, 6.66, 4.2], "O58": [4.47, 3.91, 0.88], "O59": [8.12, 3.71, 7.21], "O60": [2.02, 1.0, 7.81], "O61": [5.23, 5.86, 8.55], "O62": [1.74, 7.43, 4.76], "O63": [2.45, 8.1, 10.43], "O64": [8.56, 4.93, 9.47], "O65": [5.99, 1.1, 5.02], "O66": [6.79, 4.5, 1.77], "O67": [2.13, 4.4, -0.09], "O68": [7.2, 9.95, 3.24], "O69": [10.13, 1.73, 6.39], "O70": [0.36, 5.96, 1.21], "O71": [8.37, 9.26, 0.91], "O72": [1.72, 9.71, 6.63], "O73": [3.01, 10.9, 9.09], "O74": [3.08, 0.7, 5.34], "O75": [7.27, -1.31, 8.09], "O76": [9.26, 10.97, 7.5], "O77": [0.87, 5.91, 10.16], "O78": [10.39, 10.8, 5.43], "O79": [0.55, 10.12, 9.12], "O80": [3.05, 3.07, 6.58], "O81": [-0.44, 8.03, 10.62], "O82": [4.67, 10.92, 3.02], "O83": [0.99, 2.65, 9.65], "O84": [9.69, 7.99, 5.55], "O85": [0.76, 7.8, 7.92], "O86": [1.76, -0.21, 0.22], "O87": [0.51, 9.14, 1.12], "O88": [6.41, 8.04, 10.59], "O89": [8.33, -0.1, 5.69], "O90": [3.76, 11.34, 0.65], "Si91": [7.13, 2.93, 1.91], "Si92": [9.35, 6.81, 4.5], "Si93": [3.2, 1.47, 6.83], "Si94": [10.17, 1.83, 10.39], "Si95": [4.04, 7.54, 2.38], "Si96": [8.38, 10.25, 2.23], "Si97": [0.35, 9.21, 2.73], "Si98": [4.81, 8.63, 6.88], "Si99": [9.75, 0.18, 6.35], "Si100": [8.0, 3.52, 8.86], "Si101": [7.07, 9.29, 11.37], "Si102": [0.84, 4.42, 0.93], "Si103": [4.27, 6.06, 7.24], "Si104": [4.78, 10.32, 1.49], "Si105": [3.4, 3.22, 11.27], "Si106": [2.08, 2.71, 3.21], "Si107": [3.43, 4.12, 5.36], "Si108": [5.3, 4.61, 9.61], "Si109": [2.92, 0.67, 0.92], "Ge110": [5.55, 5.13, 0.95]}}, "gap_in_hse06_ev": 4.62, "gap_in_r2scan_ev": 3.65, "levels": [{"charges": "+1/0", "above_valence_edge_in_hse06_ev": 0.54, "below_conduction_edge_in_hse06_ev": 4.08, "above_valence_edge_in_r2scan_ev": 0.05, "notes_on_hse06": ["Here a carrier lies mainly on the film's atoms beyond the defect's first neighbours at charge +1, in a trap that the film has anyway or that the defect made."]}, {"charges": "0/−1", "above_valence_edge_in_hse06_ev": 3.37, "below_conduction_edge_in_hse06_ev": 1.25, "above_valence_edge_in_r2scan_ev": 2.08}, {"charges": "−1/−2", "above_valence_edge_in_hse06_ev": 1.07, "below_conduction_edge_in_hse06_ev": 3.55, "above_valence_edge_in_r2scan_ev": 0.82}, {"charges": "0/−2", "above_valence_edge_in_hse06_ev": 2.22, "below_conduction_edge_in_hse06_ev": 2.4, "above_valence_edge_in_r2scan_ev": 1.45}], "vertical_levels": [{"from_charge": "−1", "to_charge": "0", "above_valence_edge_in_hse06_ev": -0.16, "below_conduction_edge_in_hse06_ev": 4.78, "notes_on_hse06": ["Here it lies within the valence band."]}, {"from_charge": "−1", "to_charge": "−2", "above_valence_edge_in_hse06_ev": 3.53, "below_conduction_edge_in_hse06_ev": 1.09}], "u_by_charge_in_hse06_ev": {"−1": -2.31}, "states_in_hse06": [{"charge": "+1", "unpaired_electrons": 1, "carriers": "some trapped elsewhere in the film", "lowest_of_the_charges_tried_at_fermi_levels": "below 0.54 eV", "formation_energy_in_r2scan_ev": 3.87, "correction_included_in_hse06_ev": 0.2, "bonds_of_the_added_Ge": "O at 1.71, O at 1.73, O at 1.73, O at 1.75 Å", "atoms_with_most_spin": [{"atom": "N22", "spin": 0.78, "from_the_added_atom_angstrom": 7.1, "bonds": "Si at 1.75, Hf at 2.24, Hf at 2.27, Hf at 2.45 Å"}], "unpaired_electrons_tried_in_either_method": [1], "starts": {"HSE06": 3, "r²SCAN": 12}, "largest_force_ev_per_angstrom": 0.026, "relaxed_positions_of_atoms_that_moved_over_0.15_angstrom": {"O43": [8.34, 2.63, 2.99], "O45": [5.11, 6.36, 2.12], "O52": [9.32, 0.07, 1.78], "O66": [6.92, 4.43, 1.87], "O68": [7.25, 10.16, 3.25], "O89": [8.25, -0.05, 5.88]}}, {"charge": "0", "unpaired_electrons": 0, "lowest_of_the_charges_tried_at_fermi_levels": "above 0.54 eV and below 2.22 eV", "formation_energy_in_r2scan_ev": 3.92, "bonds_of_the_added_Ge": "O at 1.71, O at 1.73, O at 1.73, O at 1.75 Å", "other_minima": [{"uncorrected_energy_over_this_in_hse06_ev": 0.71, "unpaired_electrons": 0}], "unpaired_electrons_tried_in_either_method": [0], "starts": {"HSE06": 2, "r²SCAN": 10}, "largest_force_ev_per_angstrom": 0.016, "relaxed_positions_of_atoms_that_moved_over_0.15_angstrom": {"O45": [5.08, 6.36, 2.11], "O66": [6.93, 4.48, 1.85]}}, {"charge": "−1", "unpaired_electrons": 1, "carriers": "on or beside the defect", "formation_energy_in_r2scan_ev": 6.0, "correction_included_in_hse06_ev": 0.01, "bonds_of_the_added_Ge": "O at 1.74, O at 1.76, O at 1.81 Å", "atoms_with_most_spin": [{"atom": "Ge110", "spin": 0.59}, {"atom": "O47", "spin": 0.1, "from_the_added_atom_angstrom": 1.7, "bonds": "Si at 1.64, Ge at 1.74 Å"}], "other_minima": [{"uncorrected_energy_over_this_in_hse06_ev": -0.46, "unpaired_electrons": 1, "carriers": "some trapped elsewhere in the film"}, {"uncorrected_energy_over_this_in_hse06_ev": 0.41, "unpaired_electrons": 1}], "unpaired_electrons_tried_in_either_method": [1], "starts": {"HSE06": 3, "r²SCAN": 14}, "largest_force_ev_per_angstrom": 0.019, "relaxed_positions_of_atoms_that_moved_over_0.15_angstrom": {"Hf2": [6.12, 0.95, 11.76], "Hf4": [1.79, 4.39, 8.98], "Hf14": [1.7, 0.54, 9.63], "Hf17": [5.82, 6.75, 4.73], "N21": [5.96, 7.48, 6.65], "N31": [3.7, 3.75, 9.63], "N34": [4.43, 8.08, 4.01], "N37": [2.7, 1.47, 11.16], "N38": [-0.07, 3.27, 0.42], "O43": [8.53, 3.07, 3.15], "O45": [5.24, 6.58, 2.12], "O46": [7.82, 2.27, 0.8], "O47": [5.35, 5.26, 11.07], "O54": [4.21, 8.95, 1.36], "O55": [6.03, 2.23, 2.51], "O58": [5.01, 2.82, 0.16], "O66": [6.95, 4.67, 1.81], "O67": [2.57, 4.31, 0.27], "O70": [0.54, 5.91, 1.18], "O77": [1.0, 5.78, 10.15], "O86": [1.75, -0.43, 0.34], "O87": [0.51, 8.98, 1.14], "O90": [3.86, 11.57, 0.56], "Si91": [7.29, 3.14, 2.09], "Si95": [4.06, 7.7, 2.4], "Si102": [1.08, 4.36, 0.94], "Si103": [4.37, 6.16, 7.15], "Si104": [4.78, 10.45, 1.4], "Si105": [3.5, 2.96, 11.13], "Ge110": [6.37, 6.02, 0.83]}}, {"charge": "−2", "unpaired_electrons": 0, "carriers": "on or beside the defect", "lowest_of_the_charges_tried_at_fermi_levels": "above 2.22 eV", "formation_energy_in_r2scan_ev": 6.82, "correction_included_in_hse06_ev": 0.17, "bonds_of_the_added_Ge": "O at 1.84, O at 2.02, O at 2.06 Å", "other_minima": [{"uncorrected_energy_over_this_in_hse06_ev": 0.67, "unpaired_electrons": 0}], "unpaired_electrons_tried_in_either_method": [0, 2], "starts": {"HSE06": 2, "r²SCAN": 31}, "largest_force_ev_per_angstrom": 0.033, "relaxed_positions_of_atoms_that_moved_over_0.15_angstrom": {"Hf1": [5.99, 11.13, 4.87], "Hf2": [6.2, 1.13, 11.9], "Hf4": [1.92, 4.41, 8.89], "Hf7": [1.3, -0.09, 4.64], "Hf8": [3.0, 9.04, 4.81], "Hf10": [4.45, 1.4, 3.63], "Hf11": [6.79, 8.2, 8.94], "Hf12": [0.9, 5.96, 3.45], "Hf14": [1.76, 0.59, 9.58], "Hf15": [5.36, -0.43, 8.58], "Hf16": [8.45, -0.19, 9.51], "Hf17": [5.77, 6.16, 3.76], "Hf18": [1.63, 6.61, 6.49], "Hf19": [10.22, 9.55, 10.79], "Hf20": [10.24, 9.27, 6.85], "N21": [5.66, 7.25, 7.25], "N23": [6.47, 0.38, 10.05], "N24": [4.67, 5.27, 5.38], "N25": [2.68, 1.31, 2.33], "N27": [3.4, 3.15, 3.92], "N28": [1.07, 3.97, 2.69], "N29": [8.14, 9.68, 10.41], "N30": [0.38, 5.18, 7.58], "N32": [4.77, 9.96, 6.07], "N33": [8.87, 1.95, 9.57], "N34": [4.39, 7.85, 3.77], "N35": [3.0, 8.16, 6.81], "N36": [6.24, 10.86, 0.74], "N37": [2.79, 1.49, 11.1], "N38": [-0.05, 3.16, 0.49], "N39": [9.94, 5.35, 4.74], "N40": [0.58, 1.72, 3.86], "O42": [3.17, 5.67, 7.59], "O43": [8.46, 2.82, 3.5], "O44": [2.51, 7.18, 1.81], "O45": [5.18, 6.62, 1.69], "O46": [7.78, 2.63, 1.08], "O47": [5.62, 5.74, 10.28], "O48": [8.47, 7.4, 8.39], "O49": [6.61, 3.34, 9.68], "O51": [4.53, 9.08, 8.66], "O54": [4.19, 9.07, 1.25], "O55": [6.03, 1.88, 2.53], "O57": [7.6, 6.81, 4.12], "O58": [5.02, 2.96, 0.3], "O59": [8.25, 3.74, 7.48], "O60": [2.0, 1.17, 7.69], "O61": [5.54, 4.67, 7.87], "O64": [8.85, 4.74, 9.75], "O65": [5.72, 1.26, 5.1], "O66": [6.46, 4.48, 2.88], "O67": [2.55, 4.28, 0.41], "O68": [7.37, 10.44, 3.61], "O70": [0.48, 5.86, 1.19], "O71": [8.12, 9.15, 1.37], "O72": [1.27, 10.15, 6.08], "O73": [2.92, 10.93, 8.97], "O75": [7.3, -1.61, 8.4], "O76": [9.27, 11.07, 7.62], "O77": [1.13, 5.75, 10.1], "O78": [9.71, 10.84, 5.33], "O80": [3.19, 3.16, 6.58], "O81": [-0.3, 7.94, 10.5], "O84": [9.43, 7.99, 5.59], "O85": [0.61, 7.93, 7.77], "O86": [1.93, -0.5, 0.22], "O87": [0.38, 9.01, 1.07], "O88": [6.35, 8.01, 11.07], "O89": [7.86, 0.27, 6.41], "O90": [3.94, 11.71, 0.64], "Si91": [7.16, 3.07, 2.55], "Si92": [9.18, 6.87, 4.46], "Si95": [4.02, 7.72, 2.14], "Si96": [8.39, 10.38, 2.41], "Si98": [4.63, 8.57, 7.05], "Si99": [9.45, 0.33, 6.54], "Si100": [8.14, 3.41, 9.12], "Si101": [7.1, 9.37, 11.7], "Si102": [1.04, 4.31, 1.02], "Si103": [4.8, 5.79, 7.01], "Si104": [4.78, 10.54, 1.49], "Si105": [3.51, 3.01, 11.21], "Si106": [1.93, 2.57, 3.23], "Si108": [5.35, 4.35, 9.44], "Ge110": [6.6, 6.41, 0.21]}}]}